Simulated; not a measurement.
{"formula": "LaIrAl11", "space_group": "C2/m", "property": "orbital make-up of the electronic states", "method": {"name": "r²SCAN, with Löwdin's projections of the states", "program": "our DFT code", "known_error": "In our tests on 61 crystals, our DFT code and VASP agreed within 0.05 eV on a centre and 1 point on a share nine times in ten, but another choice of orbitals often changes a share by 10 to 60% of itself, and typically moves a centre by 0.1 eV, or by 0.3 for an early metal's d and 0.7 for a metal's p."}, "notes": ["Our DFT code projects the states on free atoms' orbitals, made orthogonal by Löwdin's method, and our own script averages over energy, so counts and shares are approximate.", "A shell's centre is the mean energy of the middle 80% of its filled states, over all its element's atoms, and its marks are the means around their 10% and 90% points. Its count includes its share of the bonds, so a formally empty shell has one too.", "Energies are from the Fermi level, and states are counted down to −12 eV, or −17 for La 5d and Al 3p. A shell may have gaps between its marks, so its centre is a mean and needn't be a level. Weight in a distant band can pull a mark far out, and the centre too.", "Densities of states are of both spins, and are converged to about 5%, except beside narrow peaks and in dips. Those at the Fermi level are averaged over about 0.1 eV, so beside a steep edge they take in its tail.", "The rest of the states lies in shells that aren't named, such as most elements' outer s, or in no orbital, as between the atoms. Most metals' empty p shells aren't projected on, so their neighbours' counts and shares take in part of that weight.", "The d shell of La is wide enough to take in part of the neighbours' states, so its weight in the filled states and at the Fermi level can be too high.", "The f shell of La is empty in the free atom, so its count is mixed in from other states, and its weight in the filled states and at the Fermi level depends much on the projection.", "These states are calculated without spin–orbit coupling, which would split Ir 5d."], "values": {"filled_shells": {"La 5d": {"electrons_per_atom": 2.5, "centre_eV": -2.77, "lower_mark_eV": -6.6, "upper_mark_eV": -0.5}, "La 4f": {"electrons_per_atom": 0.2, "centre_eV": -1.28, "lower_mark_eV": -4.4, "upper_mark_eV": -0.2}, "Ir 5d": {"electrons_per_atom": 8.2, "centre_eV": -3.85, "lower_mark_eV": -5.9, "upper_mark_eV": -1.7}, "Al 3p": {"electrons_per_atom": 2.1, "centre_eV": -4.35, "lower_mark_eV": -8.7, "upper_mark_eV": -1.0}}, "states_at_the_fermi_level_per_eV_per_atom": 0.37, "mean_states_per_eV_per_atom_in_ranges_from_the_fermi_level": {"−1.5 to 0 eV": 0.34, "−0.3 to 0 eV": 0.35, "0 to 0.3 eV": 0.42, "0 to 1.5 eV": 0.46}, "shares_at_the_fermi_level_percent": {"Al 3p": 49, "La 5d": 12, "Ir 5d": 7, "La 4f": 3, "the rest": 29}, "states_at_the_fermi_level_per_eV_per_atom_of_its_element": {"La 5d": 0.57, "La 4f": 0.16, "Ir 5d": 0.35, "Al 3p": 0.21}}, "structure": {"cell": {"a": 5.185, "b": 12.668, "c": 7.233, "beta": 110.4}, "sites": [["La", "2a", 0, 0, 0], ["Ir", "2d", 0, 0.5, 0.5], ["Al", "2c", 0, 0, 0.5], ["Al", "4e", 0.25, 0.25, 0], ["Al", "8j", 0.1114, 0.3893, 0.2321], ["Al", "8j", 0.1837, 0.175, 0.3597]], "relaxed_in": "r²SCAN", "starting_structure": "a calculated one from the Alexandria database"}, "ground_state": {"method": "r²SCAN", "program": "our DFT code", "energy_above_hull_meV_per_atom": 42, "magnetic_order": "none"}, "notes_on_the_results": {"notes": ["Within 1.5 eV of the Fermi level the density of states, per eV and atom and averaged over about 0.1 eV, is highest (0.55) at the upper end of that range. Within 1.5 eV of the Fermi level it is lowest (0.29) at −1.15 eV."]}, "run_times": {"this_property": ["Our DFT code, r²SCAN single point with density of states (13 atoms, 384 k-points, 2,250-point k-mesh for the density of states): 47 s on 16 vCPUs (AMD EPYC)."]}}